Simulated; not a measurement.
{"formula": "Ti3Se4", "space_group": "C2/m", "property": "band gap", "method": {"name": "HSE06, without phonons or spin–orbit coupling", "program": "dft", "known_error": "In our tests on 44 magnetic insulators of 3d metals, HSE06 missed the measured gap, mostly an edge of absorption, by 0.7 eV on average, and was usually too wide."}, "notes": ["Whether the gap is direct is judged in the zone of the magnetic cell, which is twice as large as the crystal's primitive cell and folds its bands.", "HSE06 can hold up moments and open a false gap in a compound that is really a metal, as many with one d electron or a mixed valence are.", "The remaining notes are on the crystal's structure and ground state.", "A real form can lie above another if it is made at high pressure or temperature. DFT can also misrank two forms, as r²SCAN puts rutile above anatase, and hcp Co above bcc.", "Without a U, r²SCAN can turn an insulating sulfide or selenide with moments into a metal, as r²SCAN did GaV₄S₈ in our tests, though most such metals had no gap in HSE06 either.", "r²SCAN can give a metal moments that are too large, or that the real one lacks, and can choose the wrong order."], "caution": "Some of these results are doubtful; see the notes after them.", "structure": {"cell": {"a": 13.639, "b": 3.615, "c": 6.459, "beta": 117.57}, "sites": [["Ti", "2a", 0, 0, 0], ["Ti", "4i", 0.2523, 0, 0.2944], ["Se", "4i", 0.1133, 0, 0.4523], ["Se", "4i", 0.3656, 0, 0.0291]], "relaxed_in": "r²SCAN", "starting_structure": "a calculated one from the Materials Project"}, "values": {"band_gap_eV": 0.29, "gap_type": "indirect", "least_direct_gap_eV": 0.5, "sizes_of_the_largest_moments_within_atomic_spheres_μB": {"Ti": 1.23}}, "measured": ["Measured: band gap 0 eV (metallic, no gap)."], "ground_state": {"method": "r²SCAN", "program": "dft", "energy_above_hull_meV_per_atom": 10, "band_gap_eV": 0.0, "magnetic_order": "antiferromagnetic", "kind_of_order_is_decided_in_this_method": false}, "notes_on_the_results": {"notes": ["HSE06's state is the lower of two that were found with the d or f orbitals filled differently, by 6 meV per atom.", "The remaining notes are on the crystal's structure and ground state.", "The crystal lies 10 meV per atom above another structure of this formula, one from the Materials Project in space group P6_3/m.", "The magnetic order is undecided, since the lowest states are too close to rank with confidence."]}, "run_times": {"this_property": ["HSE06 single point with band energies, 5 runs (14 atoms, 54 k-points, spin-polarised): from 13 min to 24 min (both of those: bands at 10 k-points) on 16 vCPUs, summing to 89 min.", "PBEsol+U single point, 2 runs (14 atoms, 15 k-points, spin-polarised): 18 s to 4.7 min each on 4 vCPUs.", "PBEsol+U search for the lowest filling of the orbitals (14 atoms, 15 k-points, spin-polarised, light settings): 3.7 min on 4 vCPUs (AMD EPYC).", "Together these used 24 vCPU-hours."]}}